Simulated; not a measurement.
{"formula": "Hf5MnSn2", "space_group": "I4/mcm", "property": "Mössbauer parameters", "of": {"nucleus": "119Sn"}, "method": {"name": "r²SCAN", "program": "dft", "known_error": "In our tests its isomer shifts missed 27 measured ones by 0.12 mm/s on average, and its splittings were typically a quarter off, and too large for tin(II)."}, "notes": ["The parameters are for atoms at rest. Velocities are for the γ ray of 23.87 keV. The splitting has the sign of eQVzz, for the excited level's tabulated quadrupole moment Q of −132 mb (Stone, IAEA, INDC(NDS)-0833, 2021).", "The hyperfine field rests on the calculated magnetic order, leaves out its orbital and dipolar parts, and isn't given as a value. At Sb in Pd₂MnSb it was 15% too large (Phys. Rev. C 13, OSTI 7362589).", "The isomer shift is against CaSnO₃ or SnO₂, from the density at the nucleus by a straight line that is fitted to the measured shifts of 27 sites. How well it ranks similar crystals hasn't been tested.", "Spin–orbit coupling is left out, which can move the gradients at and beside Hf and Sn. In our tests it moved some heavy elements' by next to nothing, and Bi's in Bi₂Se₃ by over half.", "The gradients are those of the magnetic state, whose order, uneven filling of the orbitals or slight distortion can give a site a gradient or an asymmetry that the structure's symmetry forbids.", "Where the asymmetry is near 1, the signs and Vzz's axis say little.", "The remaining notes are on the crystal's structure and ground state.", "r²SCAN can give a metal moments that are too large, or that the real one lacks, and can choose the wrong order."], "caution": "The crystal's structure or ground state is in some doubt; see the notes after the results.", "values": {"sites": {"Sn": {"isomer_shift_mm_per_s": 1.62, "quadrupole_splitting_mm_per_s": -1.35, "Vzz_1e21_V_per_m2": 14.7, "asymmetry": 0.82, "Vzz_axis": "along c", "contact_hyperfine_field_T": null}}}, "structure": {"cell": {"a": 11.051, "c": 5.482}, "sites": [["Hf", "4b", 0, 0.5, 0.25], ["Hf", "16k", 0.0732, 0.2022, 0], ["Mn", "4a", 0, 0, 0.25], ["Sn", "8h", 0.1636, 0.6636, 0]], "relaxed_in": "r²SCAN", "starting_structure": "a guess, made by putting other elements into another crystal's structure, and relaxing or resizing it with learned potentials"}, "ground_state": {"method": "r²SCAN", "program": "dft", "energy_above_hull_meV_per_atom": 0, "magnetic_order": "ferrimagnetic", "kind_of_order_is_decided_in_this_method": false}, "notes_on_the_results": {"notes": ["At Sn the calculation gives a contact hyperfine field of +6.5 T, counted as positive along the crystal's net spin moment.", "By Löwdin's projections, Sn's valence shell holds 1.29 s and 3.25 p electrons, of which the p orbital along the axis of Vzz holds 1.02 electrons, and the two across it 1.11 each on average. These counts move charge from anions to cations, so they compare only between sites with like neighbours, and to about 0.03 electron. In our tests an imbalance of under 0.2 electron followed the gradient poorly. In a few test crystals an s electron was worth about +3.6 mm/s of shift, and a p electron −0.4.", "The remaining notes are on the crystal's structure and ground state.", "The magnetic order is undecided, since the lowest states are too close to rank with confidence."]}, "run_times": {"this_property": ["r²SCAN single point with electric field gradients, 2 runs (16 atoms, spin-polarised): 2.5 min (320 k-points) and 4.2 min (648 k-points) on 16 vCPUs (Intel Xeon).", "r²SCAN single point (16 atoms, 320 k-points, spin-polarised): 3.9 min on 16 vCPUs (Intel Xeon).", "Together these used 2.8 vCPU-hours."]}}